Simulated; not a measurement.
{"formula": "Ge3Si13", "space_group": "P1", "property": "elastic stiffness", "method": {"name": "r²SCAN, from the stresses under strains of about 1% with the atoms relaxed, at 0 K", "program": "dft", "known_error": "In our tests of r²SCAN on semiconductors and insulators without moments, the bulk modulus was typically 6% from the measured one (167 crystals), and the shear modulus 4%, mostly too high (57)."}, "notes": ["The constants are the independent ones, in Voigt's notation, with x along a and y in the plane of a and b.", "The first three moduli are a polycrystal's, as Hill's means of Reuss's and Voigt's bounds, and they give the sound speeds and the Debye temperature. The hydrostatic bulk modulus is a single crystal's, in the limit of zero pressure. The minimum conductivity is Cahill's estimate of what vibrations alone would carry in the same solid fully disordered, at high temperature, and isn't the crystal's.", "An elastically stable crystal can still have unstable vibrations."], "structure": {"cell": {"a": 6.714, "b": 8.667, "c": 12.257, "alpha": 106.43, "beta": 90, "gamma": 104.97}, "sites": [["Ge", "1a", 0, 0, 0], ["Ge", "1a", 0.0032, 0.497, 0.2536], ["Ge", "1a", 0.1283, 0.8701, 0.1274], ["Ge", "1a", 0.1905, 0.0639, 0.3193], ["Ge", "1a", 0.3793, 0.6246, 0.8759], ["Ge", "1a", 0.8143, 0.4341, 0.9385], ["Si", "1a", 0.0653, 0.1853, 0.6891], ["Si", "1a", 0.0655, 0.6875, 0.4431], ["Si", "1a", 0.13, 0.3708, 0.8758], ["Si", "1a", 0.1901, 0.5599, 0.5647], ["Si", "1a", 0.2516, 0.7503, 0.7496], ["Si", "1a", 0.2558, 0.2512, 0.0017], ["Si", "1a", 0.3173, 0.9346, 0.4436], ["Si", "1a", 0.3197, 0.4359, 0.189], ["Si", "1a", 0.3789, 0.1247, 0.6286], ["Si", "1a", 0.4431, 0.3147, 0.3156], ["Si", "1a", 0.4449, 0.8107, 0.0662], ["Si", "1a", 0.5025, 0.9987, 0.7522], ["Si", "1a", 0.5033, 0.4998, 0.5024], ["Si", "1a", 0.5612, 0.1819, 0.9396], ["Si", "1a", 0.566, 0.6866, 0.1912], ["Si", "1a", 0.6273, 0.3732, 0.626], ["Si", "1a", 0.6268, 0.8721, 0.3786], ["Si", "1a", 0.6854, 0.0616, 0.0664], ["Si", "1a", 0.6932, 0.5614, 0.8108], ["Si", "1a", 0.7492, 0.2452, 0.2538], ["Si", "1a", 0.7527, 0.7488, 0.5031], ["Si", "1a", 0.8139, 0.937, 0.6888], ["Si", "1a", 0.8719, 0.123, 0.3798], ["Si", "1a", 0.8734, 0.6217, 0.1282], ["Si", "1a", 0.9395, 0.8102, 0.8105], ["Si", "1a", 0.9394, 0.3113, 0.5655]], "relaxed_in": "r²SCAN", "starting_structure": "a calculated one from the Open Quantum Materials Database"}, "values": {"bulk_modulus_GPa": 92.3, "shear_modulus_GPa": 66.7, "young_modulus_GPa": 161, "poisson_ratio": 0.21, "elastically_stable": true, "elastic_constants_GPa": {"C11": 189, "C12": 47.4, "C13": 40.6, "C22": 182, "C23": 47.3, "C33": 189, "C44": 68.8, "C55": 62.0, "C66": 68.8, "C14": -3.3, "C15": -12.4, "C16": -4.9, "C24": -6.7, "C25": 7.0, "C26": 13.0, "C34": 9.9, "C35": 5.3, "C36": -7.9, "C45": -8.0, "C46": 7.1, "C56": -3.3}, "density_g_per_cm3": 2.94, "hydrostatic_bulk_modulus_GPa": 92.3, "bulk_modulus_bounds_GPa": [92.3, 92.3], "shear_modulus_bounds_GPa": [65.2, 68.2], "universal_anisotropy_index": 0.23, "bulk_over_shear_modulus": 1.38, "young_moduli_along_x_y_z_GPa": [167, 157, 168], "linear_compressibilities_along_x_y_z_per_TPa": [3.61, 3.61, 3.61], "longitudinal_sound_speed_km_per_s": 7.85, "transverse_sound_speed_km_per_s": 4.76, "mean_sound_speed_km_per_s": 5.27, "debye_temperature_K": 572, "minimum_lattice_thermal_conductivity_W_per_m_K": 1.3}, "ground_state": {"method": "r²SCAN", "program": "dft", "energy_above_hull_meV_per_atom": 5, "magnetic_order": "none"}, "notes_on_the_results": {"notes": ["The remaining notes are on the crystal's structure and ground state.", "At its size, the gap in r²SCAN is typically 20 to 40% too narrow, by our tests, and can be under half the real one."]}, "run_times": {"this_property": ["r²SCAN relaxation in a fixed cell for the elastic constants, 12 runs (32 atoms, 90 k-points, 4 steps): 89 s to 2.1 min each on 16 vCPUs (AMD EPYC), summing to 20 min."]}}